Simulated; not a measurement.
{"formula": "Cs2GdYTe4", "space_group": "P-3m1", "property": "altermagnetism and spin splitting", "method": {"name": "r²SCAN+rVV10", "program": "dft", "known_error": "Its classing of a given order agreed with a second analysis for all 137 antiferromagnets in our tests, so it is as sure as the calculated order and structure."}, "notes": ["These values belong to the calculated collinear order, which may well not be the real one, and another order would have others.", "The values leave out spin–orbit coupling.", "The remaining notes are on the crystal's structure and ground state.", "The gap in r²SCAN+rVV10 is typically 20 to 30% too narrow, by our tests.", "With spin–orbit coupling a gap in r²SCAN+rVV10 is usually too narrow, so it needn't be nearer the real one than the gap without.", "r²SCAN+rVV10 can choose the wrong magnetic order, or give one to a crystal that really has none."], "structure": {"cell": {"a": 4.519, "c": 17.697}, "sites": [["Cs", "2d", "1/3", "2/3", 0.2508], ["Gd", "1a", 0, 0, 0], ["Y", "1b", 0, 0, 0.5], ["Te", "2d", "1/3", "2/3", 0.5956], ["Te", "2d", "1/3", "2/3", 0.9029]], "relaxed_in": "r²SCAN+rVV10", "starting_structure": "a calculated one from the Open Quantum Materials Database"}, "values": {"is_altermagnet": false, "largest_spin_moment_within_a_sphere_μB": 7.03}, "ground_state": {"method": "r²SCAN+rVV10", "program": "dft", "energy_above_hull_meV_per_atom": 0, "magnetic_order": "antiferromagnetic"}, "notes_on_the_results": {"notes": ["In the calculated order, spins are opposed in 2/3 of the Gd–Gd pairs at 4.52 Å. The real crystal's pattern can be another.", "It isn't an altermagnet, since a translation takes one spin's atoms to the other's, which makes the two spins' bands the same at every k-point. None of the orders that were searched is one."]}}